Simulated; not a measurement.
{"formula": "MgInGaS4", "space_group": "I-4", "property": "Bader charges", "method": {"name": "r²SCAN, with Bader's analysis of the density", "program": "our DFT code", "known_error": "In our tests on over 100 crystals, our DFT code's and VASP's mean charges of an element differed by 0.01 e in the median, and by about 0.3 e at most, in perchlorates, where our DFT code's match a calculation with all the electrons."}, "notes": ["A Bader charge is not an oxidation state: in a salt it's usually smaller, and in an alloy it also counts how the atoms share the space.", "Our own script averages the atoms' charges, and gives any maximum of the density on a bond between two like atoms of a non-metal or metalloid to those atoms.", "The remaining notes are on the crystal's structure and ground state.", "The gap in r²SCAN is typically 20 to 30% too narrow, by our tests."], "structure": {"cell": {"a": 5.486, "c": 10.979}, "sites": [["Mg", "2a", 0, 0, 0], ["In", "2c", 0, 0.5, 0.25], ["Ga", "2b", 0, 0, 0.5], ["S", "8g", 0.2222, 0.251, 0.6242]], "relaxed_in": "r²SCAN", "starting_structure": "a calculated one, made by putting other elements into a structure from the Materials Project or the Crystallography Open Database and relaxing it with the learned potential PET-OMat"}, "values": {"mean_charges_e": {"Mg": 1.67, "In": 1.34, "Ga": 1.32, "S": -1.08}, "mean_basin_volumes_Å3": {"Mg": 6.4, "In": 18.9, "Ga": 12.6, "S": 31.8}}, "ground_state": {"method": "r²SCAN", "program": "our DFT code", "energy_above_hull_meV_per_atom": 28, "magnetic_order": "none"}, "run_times": {"this_property": ["Our DFT code, r²SCAN single point with Bader charges (7 atoms, 245 k-points): 9 s on 4 vCPUs (AMD EPYC)."]}}